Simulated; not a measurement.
{"formula": "C4H11AuBIN2", "space_group": "P-1", "property": "spin–orbit splittings at the band edges", "method": {"name": "r²SCAN with spin–orbit coupling", "program": "dft", "known_error": "In our tests on 11 semiconductors with no atom heavier than tellurium, r²SCAN's split-off energies were typically 5% under the measured ones (in Carrier and Wei, arXiv:cond-mat/0403409), while its gaps are usually too narrow, and its spin splittings have had only one test against measurement (Sakano et al., arXiv:1205.3005)."}, "notes": ["The bands, and so the gap, were made self-consistent with spin–orbit coupling, with no atom moved.", "The crystal has an inversion, which with time reversal keeps every level twofold, so no band's spins are split.", "Coordinates of k are in the reciprocal axes of the conventional cell.", "The remaining notes are on the crystal's structure and ground state.", "In our tests on compounds of Rh, Ir, Pd, Pt or Au with oxygen or a halogen, the gap in r²SCAN+rVV10 was typically 30 to 50% narrower than HSE06's, which may itself be too wide.", "With spin–orbit coupling a gap in r²SCAN+rVV10 is usually too narrow, so it needn't be nearer the real one than the gap without."], "values": {"r²SCAN_gap_without_the_coupling_eV": 1.95, "r²SCAN_gap_with_the_coupling_eV": 1.77, "valence_top_at": "zone-boundary point k = (0, 0.5, −0.5)", "conduction_bottom_at": "zone-boundary point k = (0, 0.5, 0)", "valence_spin_splitting_meV": 0, "valence_spin_splitting_coefficient_α_eV_Å": 0, "conduction_spin_splitting_meV": 0, "conduction_spin_splitting_coefficient_α_eV_Å": 0}, "structure": {"cell": {"a": 6.022, "b": 9.093, "c": 9.406, "alpha": 113.93, "beta": 91.53, "gamma": 102.83}, "sites": [["N", "2i", 0.0576, 0.3836, 0.1725], ["N", "2i", 0.1373, 0.3821, 0.7014], ["H", "2i", 0.0469, 0.8536, 0.4658], ["H", "2i", 0.0287, 0.1551, 0.7222], ["H", "2i", 0.0952, 0.3794, 0.4776], ["H", "2i", 0.1606, 0.6262, 0.1565], ["H", "2i", 0.2331, 0.6279, 0.3677], ["H", "2i", 0.2439, 0.1602, 0.5959], ["H", "2i", 0.2504, 0.4142, 0.9278], ["H", "2i", 0.2593, 0.5731, 0.6275], ["H", "2i", 0.3605, 0.5893, 0.8862], ["H", "2i", 0.3821, 0.3993, 0.5486], ["H", "2i", 0.469, 0.4085, 0.8025], ["Au", "1a", 0, 0, 0], ["Au", "1d", 0.5, 0, 0], ["B", "2i", 0.0982, 0.5711, 0.2499], ["C", "2i", 0.0399, 0.2418, 0.1092], ["C", "2i", 0.0877, 0.1974, 0.6336], ["C", "2i", 0.2247, 0.438, 0.5804], ["C", "2i", 0.3177, 0.4538, 0.8393], ["I", "2i", 0.4869, 0.9433, 0.7073]], "relaxed_in": "r²SCAN+rVV10", "starting_structure": "a measured one from the Crystallography Open Database"}, "ground_state": {"method": "r²SCAN+rVV10", "program": "dft", "energy_above_hull_meV_per_atom": 248, "magnetic_order": "none"}, "notes_on_the_results": {"notes": ["Without the coupling, the valence edge at the zone-boundary point k = (0, 0.5, −0.5) has three levels within 926 meV. With it, the second pair of levels there lies 633 meV lower than the first, and the third 1.25 eV lower. The closest fit to one threefold level has a split-off energy of 715 meV. That doesn't count as a value, since levels so far apart may be unrelated, and fit by chance.", "Without the coupling, the conduction edge isn't a threefold level that lies clear of the other bands, so it gets no split-off energy."]}, "run_times": {"this_property": ["r²SCAN single point, 2 runs (40 atoms): 7 s (24 k-points) and 14 s (96 k-points) on 16 vCPUs (AMD EPYC).", "r²SCAN single point with band energies, 3 runs (40 atoms, 24 k-points): from 9 s (bands at 15 k-points) to 26 s (bands at 116 k-points) on 16 vCPUs (AMD EPYC), summing to 51 s.", "r²SCAN+SOC single point with band energies (40 atoms, 24 k-points, with a search for the band edges over many further k-points): 19 s on 16 vCPUs (AMD EPYC).", "Together these used 24 vCPU-minutes."]}}